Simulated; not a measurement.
{"formula": "LiPr2IrO6", "space_group": "P2_1/c", "property": "altermagnetism and spin splitting", "method": {"name": "r²SCAN", "program": "our DFT code", "known_error": "Its classing of a given order agreed with a second analysis for all 137 antiferromagnets in our tests, so it is as sure as the calculated order and structure."}, "notes": ["These values belong to the calculated collinear order, which may well not be the real one, and another order would have others.", "The class leaves out the moments of the 4f electrons that are held in the core, and so holds only while those have no order of their own.", "The values leave out spin–orbit coupling.", "The remaining notes are on the crystal's structure and ground state.", "Pr is calculated as trivalent, with its 4f electrons held in the core, so their moment and levels are left out. Its PAW file is pslibrary's, regenerated with an added f projector that was set by agreement with VASP.", "Pr's filled 4f level can really lie above the anions' bands, and narrow the gap greatly.", "The ground state's values with spin–orbit coupling are our DFT code's without it, plus the changes that VASP finds in r²SCAN, since our DFT code can't add it with our PAW files that hold 4f electrons in the core.", "The magnetic orders were compared without spin–orbit coupling, which is strong on Ir, and can change which is lowest.", "r²SCAN can choose the wrong magnetic order, or give one to a crystal that really has none."], "caution": "The crystal's structure or ground state is in some doubt; see the notes after the results.", "structure": {"cell": {"a": 5.446, "b": 5.708, "c": 9.432, "beta": 123.65}, "sites": [["Li", "2a", 0, 0, 0], ["Pr", "4e", 0.2316, 0.0639, 0.7459], ["Ir", "2d", 0.5, 0, 0.5], ["O", "4e", 0.1586, 0.1942, 0.4537], ["O", "4e", 0.2726, 0.7183, 0.4558], ["O", "4e", 0.3367, 0.0221, 0.2524]], "relaxed_in": "r²SCAN", "starting_structure": "a measured one from the Crystallography Open Database"}, "values": {"is_altermagnet_without_4f_moments": false, "largest_spin_moment_within_a_sphere_without_4f_moments_μB": 0.8, "best_other_order_less_best_altermagnet_meV_per_magnetic_atom": -22}, "ground_state": {"method": "r²SCAN", "program": "our DFT code", "energy_above_hull_meV_per_atom": 0, "magnetic_order_without_4f_moments": "antiferromagnetic"}, "notes_on_the_results": {"notes": ["In the calculated order, spins are parallel out to 5.45 Å, and opposed in half of the Ir–Ir pairs at 5.51 Å and in half at 5.62 Å. The real crystal's pattern can be another.", "It isn't an altermagnet, since a translation takes one spin's atoms to the other's, which makes the two spins' bands the same at every k-point. Of the orders that were searched, the best altermagnet lies 22 meV per Ir higher. That compares the best order of each sort on the structure and k-points of the search's rougher runs, and so leaves out what each gains by relaxing.", "The remaining notes are on the crystal's structure and ground state.", "The ground state's band edges weren't searched for again with spin–orbit coupling, so its gap with that may be too wide.", "Without a U, the gap in r²SCAN of a compound with moments on an open d shell can be several times too narrow.", "By the formula's charges, its Ir has four 5d electrons, and in an octahedron spin–orbit coupling usually leaves such an ion with no moment (J = 0). So the real crystal may well have no moments on Ir, and no order of them. In our tests K₂OsBr₆ and Ba₂YIrO₆ kept their moments even with the coupling, though both are really non-magnetic (Warzanowski et al., doi:10.1103/PhysRevB.108.125120, 2023; and Hammerath et al., arXiv:1707.06027, 2017)."]}}